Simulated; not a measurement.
{"formula": "OsTe2Cl12", "space_group": "P-1", "property": "refractive index and optical absorption", "method": {"name": "r²SCAN+rVV10 by independent particles, moved to HSE06's gap, without excitons, local fields, phonons or spin–orbit coupling", "program": "dft", "known_error": "We have no test on magnets, and in our tests on 54 other crystals with direct gaps over 1.2 eV, it missed the refractive index measured below the gap by 3% on average."}, "notes": ["Spin–orbit coupling, which is left out, may change the gap and this spectrum.", "The onsets share the error of HSE06's gap. In our one test on a magnet of a 4d or 5d metal HSE06's gap was about 2 eV wider than the measured one, and in 44 magnetic insulators of 3d metals it missed by 0.7 eV on average.", "The remaining notes are on the crystal's structure and ground state.", "Without a U, the gap in r²SCAN+rVV10 of a compound with moments on an open d shell can be several times too narrow.", "The magnetic orders were compared without spin–orbit coupling, which is strong on Os, and can change which is lowest.", "r²SCAN+rVV10 can choose the wrong magnetic order, or give one to a crystal that really has none."], "caution": "Some of these results are doubtful; see the notes after them.", "structure": {"cell": {"a": 6.461, "b": 6.927, "c": 10.538, "alpha": 70.94, "beta": 76.24, "gamma": 64.45}, "sites": [["Os", "1a", 0, 0, 0], ["Te", "2i", 0.249, 0.2559, 0.2474], ["Cl", "2i", -0.0045, 0.0219, 0.2169], ["Cl", "2i", 0.0343, 0.6947, 0.5687], ["Cl", "2i", 0.0813, 0.3194, 0.9041], ["Cl", "2i", 0.3926, 0.7903, 0.9935], ["Cl", "2i", 0.4323, 0.436, 0.308], ["Cl", "2i", 0.4863, 0.9032, 0.3591]], "relaxed_in": "r²SCAN+rVV10", "starting_structure": "a calculated one from the Materials Project"}, "values": {"refractive_index_at_long_wavelengths": 2.19, "electronic_permittivity": 4.78, "refractive_index_at_589_nm": 2.33, "refractive_index_at_589_nm_by_polarisation": {"perpendicular to the ab plane": 2.2, "at 9° from b": 2.32, "at 35° from a": 2.46}, "birefringence_at_long_wavelengths": 0.154, "birefringence_at_589_nm": 0.259, "abbe_number": null, "onset_of_direct_absorption_at_1_per_μm_eV": 1.42, "onset_above_band_gap_eV": 0.06, "onset_of_direct_absorption_at_10_per_μm_eV": 3.14, "direct_absorption_at_589_nm_per_μm": 1.7, "efficiency_of_an_ideal_solar_cell_0.5_μm_thick_by_direct_absorption_percent": 22.0}, "ground_state": {"method": "r²SCAN+rVV10", "program": "dft", "energy_above_hull_meV_per_atom": 2, "magnetic_order": "antiferromagnetic", "kind_of_order_is_decided_in_this_method": false}, "notes_on_the_results": {"notes": ["Every transition is moved up by 0.98 eV, which makes the least direct gap 1.37 eV, as in HSE06. That is also its band gap.", "The transition across r²SCAN+rVV10's least direct gap is forbidden or nearly so: its Kane energy 2|p|²/m is under 0.01 eV. No transition at that point up to 3.0 eV higher has a mean Kane energy of 1 eV.", "Some polarisation reaches 1 per μm at 1.38 eV, but from 2.64 to 2.86 eV none does, and only at 2.97 eV do they all. The first polarisation lies at 4° from b and the last at 28° from c, 86° apart. In between, the strongest absorption falls back to 0.00 per μm, at 2.75 eV.", "Up to 8 eV, the mean ε₂, smoothed by 0.1 eV, has peaks of 0.38 at 1.7 eV, 0.56 at 2.5 eV, 4.0 at 3.6 eV and 5.3 at 5.9 eV.", "Light of 589 nm lies above the direct gap, so the index there is the real part of a complex one, which we haven't tested and which can change fast with the wavelength. The mean index doesn't rise from 656 nm to 486, where it is 2.26 and 2.25, so it has no Abbe number.", "Sunlight (AM1.5G) offers 34.2 mA/cm² above the band gap of 1.37 eV, of which a film 500 nm thick on a mirror, with no reflection at its front, absorbs 22.6. With only the radiative loss of a perfect absorber with that gap, a film's efficiency would be 22.0%. That is as uncertain as the absorption near the edge.", "The shift exceeds the gap that it corrects, so the strength of the absorption near the edge is uncertain. Where that absorption is strong, the index is uncertain too, even at long wavelengths. In a magnet one shift for all transitions is crude, and those within an ion's own shell, which colour many such crystals, are missing. If p, d or f levels of Os and Te form a band edge, spin–orbit coupling mixes them, which can brighten a weak or forbidden transition, though not one that parity forbids, and can shrink the spread between polarisations.", "A weaker band lies below the main absorption, and the onset at 1 per μm may be either's.", "The remaining notes are on the crystal's structure and ground state.", "Learned potentials relaxed some other structures of this formula and put them higher, and DFT didn't calculate them, so one may still be lower.", "The magnetic order is undecided, since the lowest states are too close to rank with confidence.", "The gap depends on the order: in r²SCAN+rVV10 and on the same k-points, another state, with a net moment of 2.0 μB per formula unit, has a gap that is 0.13 eV narrower.", "The ground state's band edges weren't searched for again with spin–orbit coupling, so its gap with that may be too wide."]}, "run_times": {"this_property": ["HSE06 single point with band energies (30 atoms, 12 k-points, bands at 6 k-points, spin-polarised): 86 s on 32 vCPUs (AMD EPYC).", "r²SCAN+rVV10 single point with independent-particle optics (30 atoms, 60 k-points, 30-point k-mesh for the optics, 285 bands, k·p interpolation between the k-points, spin-polarised): 3.0 min on 16 vCPUs (AMD EPYC).", "r²SCAN+rVV10 single point with independent-particle optics (30 atoms, 60 k-points, 1 k-point for the optics, 48 empty bands, spin-polarised): 3.8 min on 16 vCPUs (AMD EPYC).", "Together these used 2.6 vCPU-hours."]}}